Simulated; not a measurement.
{"material": "amorphous Tm₂O₃ on monolayer WSe₂", "family": "amorphous insulators on monolayer channels", "design": {"channel": "WSe2", "host": "Tm", "guest": null, "share": 0.4, "nitrogen": 0}, "what": "one periodic stack of amorphous Tm₂O₃ and monolayer WSe₂, with two interfaces", "formula": "Tm46W12H8O73Se24", "method": "A stack is periodic, with one perfect trigonal prismatic sheet of 12 formula units between the two faces of a film of the insulator. The film was melted and quenched alone by the learned potential PET-MAD, with every mass set to 25 u, and four hydrogens on each face, which extra anions balance (two H₂O in an oxide). Restraints kept it within 21 Å, the anions apart, and each hydrogen on an anion near its face. That potential, with D3's dispersion, laid the sheet on the film and set the stack's height. Then r²SCAN+rVV10 relaxed its atoms for up to about eight steps at Γ, and r²SCAN at one other k-point lined up the sheet and the film's middle by the potentials at their atoms. The insulator's edges are medians over 6 cells of the glass alone, which PET-MAD quenched and r²SCAN relaxed. They are from PBE0 with 1/ε∞ of exact exchange, in one snapshot of PET-MAD's zero-point and 300 K vibrations. The sheet is cut from the 2H crystal, as r²SCAN+rVV10 relaxes that. Its edges are the free sheet's in HSE06, each moved as spin–orbit coupling moves r²SCAN's. The code is our DFT code, but for the crystal, the spin–orbit shifts and the glass's ε∞, which are VASP's.", "check_against_measurements": {"summary": "This method failed its check, against 20 barriers for holes by photoemission on MoS₂ and WS₂ of one or more layers. A change of insulator was 1.31 eV off (root mean square), where 0.5 was allowed and predicting no change gives 1.28. The values were 1.0 eV off, and the worst, one each of TiO₂ and ZnO, 2.5 eV. Three changes of channel on silica were 0.95 eV off, against 0.57. Six conduction edges by internal photoemission were from 0.4 eV too low to 1.4 eV too high. These figures are from before hydrogen was tethered to the anions in the melt. The channel's gap, which the barrier for electrons subtracts, is unchecked, as are the density, the permittivity and the bonds.", "properties": {}}, "known_limit": "Where our DFT code holds a lanthanide's 4f shell in the core, it uses pslibrary's PAW files with an added f projector. That projector was set by agreement with VASP, so a repeat in VASP isn't wholly independent.", "caveats": ["The barriers rest on the dipoles of the film's faces, which the potential and the assumed amount of hydrogen set, and the standard errors leave that out. The potential feels no long-range field, and nothing keeps a film unpolarised. So a stack's barriers are for the film's middle, between faces whose own can differ by 2 eV. An insulator that is grown on a sheet may meet it quite differently, and its screening of the sheet's gap isn't included.", "A stack has a gap if r²SCAN gives it over 0.3 eV at its one k-point. The others are averaged in, and the mean is unsound if they are the majority.", "The learned potential treated Tm as Lu. DFT has Tm with its 4f shell in the core, so the edges leave out any 4f levels.", "By our own rule, a cell is partly crystallised if its cations' strongest Bragg peak is over half a perfect crystal's. Glassy ones have 0.15 to 0.4 of it, and some lie between.", "The hybrid's gaps of these glasses can miss those of real films by about 2 eV either way. Silica's is 9.9 eV against a measured 8.9 (Afanas'ev and Stesmans, 2000).", "The quick quench leaves defects in some films, such as molecules of water, or silicon with under four anions."], "this_stack": {"electron_barrier_ev": 2.763, "hole_barrier_ev": 1.132, "r2scan_gap_at_one_k_point_ev": 1.564}, "mean_of_all_stacks": {"electron_barrier_ev": 2.587, "hole_barrier_ev": 1.307, "percent_with_a_gap": 100.0}, "partly_crystallised": false, "strongest_bragg_peak_of_the_cations": 0.372, "closest_pair_across_without_hydrogen": {"atoms": "Se–O", "angstrom": 2.99}, "hydrogens_on_no_anion": 0, "oxygens_with_two_or_more_hydrogens": 0, "quench_ps": 15.3, "structure_from_learned_potential": {"lattice_angstrom": [[11.424, 0.0, 0.0], [-5.712, 9.894, 0.0], [0.0, 0.0, 23.765]], "sites_fractional": [["W", 0.1807, 0.6812, 0.0647], ["Se", 0.8473, 0.3461, 0.9934], ["Se", 0.8517, 0.3486, 0.1311], ["W", 0.3466, 0.0109, 0.0659], ["Se", 0.0145, 0.6811, 0.9943], ["Se", 0.0129, 0.6784, 0.1348], ["W", 0.1786, 0.1806, 0.0652], ["Se", 0.8462, 0.8451, 0.9949], ["Se", 0.8458, 0.8461, 0.1356], ["W", 0.3477, 0.5143, 0.0652], ["Se", 0.0139, 0.1776, 0.9936], ["Se", 0.0125, 0.1802, 0.1349], ["W", 0.5137, 0.8463, 0.0651], ["Se", 0.1823, 0.5151, 0.9949], ["Se", 0.1794, 0.5132, 0.1337], ["W", 0.5151, 0.3479, 0.0654], ["Se", 0.1782, 0.0111, 0.9973], ["Se", 0.178, 0.013, 0.1347], ["W", 0.6802, 0.6794, 0.0653], ["Se", 0.3479, 0.3467, 0.9963], ["Se", 0.3468, 0.3471, 0.135], ["W", 0.8472, 0.0126, 0.0647], ["Se", 0.514, 0.6796, 0.995], ["Se", 0.5136, 0.6798, 0.1354], ["W", 0.6818, 0.1782, 0.0643], ["Se", 0.3479, 0.8473, 0.995], ["Se", 0.3469, 0.8455, 0.1355], ["W", 0.8474, 0.515, 0.0635], ["Se", 0.5144, 0.1791, 0.9963], ["Se", 0.5146, 0.1793, 0.1342], ["W", 0.0106, 0.8439, 0.0655], ["Se", 0.6793, 0.5134, 0.9946], ["Se", 0.6818, 0.5129, 0.1349], ["W", 0.0159, 0.3455, 0.0631], ["Se", 0.6803, 0.0114, 0.9946], ["Se", 0.6812, 0.0135, 0.1349], ["O", 0.9374, 0.9467, 0.5768], ["O", 0.5965, 0.6241, 0.7501], ["O", 0.7021, 0.2888, 0.2431], ["Tm", 0.6197, 0.6301, 0.3663], ["O", 0.9825, 0.4773, 0.8093], ["Tm", 0.7845, 0.7491, 0.7041], ["O", 0.6253, 0.7566, 0.6417], ["Tm", 0.3205, 0.4336, 0.2989], ["Tm", 0.0894, 0.0764, 0.402], ["O", 0.9738, 0.2313, 0.8388], ["O", 0.5116, 0.3978, 0.5396], ["Tm", 0.7347, 0.9332, 0.5898], ["O", 0.7662, 0.5989, 0.3215], ["O", 0.6808, 0.3624, 0.8087], ["O", 0.497, 0.6413, 0.2883], ["Tm", 0.199, 0.536, 0.5516], ["Tm", 0.5929, 0.3689, 0.618], ["Tm", 0.0466, 0.1825, 0.5709], ["Tm", 0.1213, 0.573, 0.3736], ["Tm", 0.4929, 0.1757, 0.831], ["O", 0.3128, 0.7668, 0.5093], ["O", 0.9978, 0.4633, 0.3057], ["Tm", 0.7876, 0.9676, 0.4385], ["Tm", 0.9631, 0.3092, 0.4754], ["O", 0.1204, 0.7608, 0.4003], ["Tm", 0.3063, 0.4455, 0.4425], ["O", 0.4467, 0.6663, 0.4079], ["O", 0.4968, 0.152, 0.5733], ["Tm", 0.3768, 0.9321, 0.5649], ["O", 0.0788, 0.0639, 0.8121], ["O", 0.3183, 0.614, 0.6275], ["O", 0.7696, 0.3587, 0.6042], ["O", 0.7538, 0.5209, 0.6926], ["O", 0.1573, 0.3332, 0.5087], ["O", 0.4492, 0.459, 0.654], ["O", 0.1524, 0.7548, 0.7512], ["O", 0.1138, 0.6621, 0.5833], ["O", 0.7253, 0.6272, 0.4413], ["O", 0.0375, 0.8398, 0.3024], ["O", 0.7588, 0.2752, 0.4782], ["O", 0.3014, 0.9932, 0.2489], ["O", 0.8465, 0.1024, 0.5233], ["Tm", 0.9167, 0.3137, 0.655], ["O", 0.798, 0.2337, 0.3557], ["Tm", 0.3829, 0.0457, 0.7028], ["O", 0.7432, 0.103, 0.6384], ["O", 0.8755, 0.5111, 0.4033], ["O", 0.9702, 0.7705, 0.6572], ["O", 0.855, 0.2259, 0.7398], ["Tm", 0.8127, 0.2797, 0.8179], ["O", 0.1118, 0.5284, 0.465], ["O", 0.1777, 0.4107, 0.3689], ["O", 0.3299, 0.9985, 0.7905], ["O", 0.3495, 0.1679, 0.8915], ["O", 0.0467, 0.1144, 0.3188], ["O", 0.9958, 0.352, 0.5718], ["Tm", 0.4904, 0.7803, 0.4838], ["Tm", 0.1156, 0.9488, 0.6144], ["Tm", 0.1202, 0.7319, 0.4907], ["Tm", 0.2042, 0.6921, 0.6688], ["Tm", 0.6786, 0.025, 0.724], ["O", 0.2932, 0.7169, 0.3276], ["O", 0.2808, 0.6781, 0.8595], ["Tm", 0.2539, 0.8783, 0.325], ["Tm", 0.8409, 0.7628, 0.5165], ["O", 0.23, 0.1752, 0.5936], ["O", 0.7276, 0.6036, 0.583], ["Tm", 0.5869, 0.4344, 0.7501], ["O", 0.9063, 0.7499, 0.7736], ["Tm", 0.1687, 0.4809, 0.8081], ["Tm", 0.7312, 0.452, 0.4723], ["Tm", 0.5084, 0.8262, 0.3479], ["Tm", 0.9142, 0.716, 0.3829], ["O", 0.4857, 0.2529, 0.6889], ["Tm", 0.3437, 0.8157, 0.7898], ["Tm", 0.7966, 0.4189, 0.3201], ["O", 0.1343, 0.3569, 0.2525], ["O", 0.1891, 0.0501, 0.6998], ["Tm", 0.4071, 0.2482, 0.3782], ["Tm", 0.4536, 0.6336, 0.6962], ["O", 0.5919, 0.9556, 0.4278], ["Tm", 0.9857, 0.2624, 0.3281], ["O", 0.3561, 0.2655, 0.2805], ["Tm", 0.6948, 0.1696, 0.5565], ["O", 0.5674, 0.9475, 0.5528], ["Tm", 0.1742, 0.0742, 0.2703], ["O", 0.8169, 0.9527, 0.7257], ["O", 0.3932, 0.5745, 0.516], ["O", 0.0569, 0.2247, 0.6618], ["O", 0.0045, 0.521, 0.6798], ["Tm", 0.9366, 0.5888, 0.7513], ["Tm", 0.532, 0.5846, 0.5762], ["O", 0.2544, 0.4195, 0.877], ["O", 0.6181, 0.0858, 0.8063], ["Tm", 0.2702, 0.2678, 0.6794], ["Tm", 0.2457, 0.2451, 0.8375], ["Tm", 0.363, 0.1976, 0.5181], ["Tm", 0.4975, 0.1558, 0.2682], ["O", 0.4092, 0.2823, 0.7899], ["O", 0.94, 0.8918, 0.4411], ["O", 0.9112, 0.6203, 0.5143], ["O", 0.2651, 0.2269, 0.4443], ["O", 0.4817, 0.0047, 0.331], ["O", 0.5128, 0.2327, 0.4497], ["O", 0.4342, 0.4409, 0.374], ["Tm", 0.1035, 0.9153, 0.7714], ["Tm", 0.9038, 0.5836, 0.6107], ["O", 0.1959, 0.3272, 0.76], ["Tm", 0.9922, 0.1427, 0.7522], ["O", 0.24, 0.0525, 0.3556], ["O", 0.9566, 0.1597, 0.4165], ["O", 0.464, 0.9002, 0.7144], ["O", 0.2091, 0.9466, 0.5287], ["O", 0.2965, 0.6282, 0.7475], ["O", 0.709, 0.845, 0.364], ["O", 0.6774, 0.7993, 0.5153], ["O", 0.5849, 0.2776, 0.3404], ["Tm", 0.6214, 0.1496, 0.4016], ["O", 0.2769, 0.902, 0.6406], ["H", 0.9732, 0.7805, 0.2749], ["H", 0.5503, 0.6697, 0.2544], ["H", 0.7597, 0.2977, 0.212], ["H", 0.1042, 0.4228, 0.2492], ["H", 0.3026, 0.1045, 0.9213], ["H", 0.3166, 0.4858, 0.9001], ["H", 0.9765, 0.1843, 0.8718], ["H", 0.2605, 0.6827, 0.8982]]}, "structure_after_r2scan": {"lattice_angstrom": [[11.424, 0.0, 0.0], [-5.712, 9.894, 0.0], [0.0, 0.0, 23.765]], "sites_fractional": [["W", 0.1893, 0.6922, 0.0654], ["Se", 0.856, 0.3578, 0.9948], ["Se", 0.8604, 0.36, 0.1338], ["W", 0.3555, 0.0241, 0.0664], ["Se", 0.0223, 0.6924, 0.9952], ["Se", 0.0226, 0.6904, 0.1367], ["W", 0.1887, 0.1928, 0.066], ["Se", 0.8551, 0.857, 0.9956], ["Se", 0.8541, 0.8578, 0.1368], ["W", 0.3557, 0.525, 0.0654], ["Se", 0.0232, 0.1907, 0.9946], ["Se", 0.022, 0.1919, 0.136], ["W", 0.5222, 0.8583, 0.0656], ["Se", 0.1906, 0.5265, 0.9946], ["Se", 0.1895, 0.5258, 0.1354], ["W", 0.5234, 0.3584, 0.0666], ["Se", 0.1855, 0.0224, 0.9979], ["Se", 0.1872, 0.0249, 0.136], ["W", 0.6888, 0.6908, 0.066], ["Se", 0.3577, 0.3575, 0.9962], ["Se", 0.356, 0.3596, 0.1365], ["W", 0.8563, 0.0247, 0.0656], ["Se", 0.5228, 0.6915, 0.9953], ["Se", 0.5218, 0.6915, 0.1359], ["W", 0.69, 0.1911, 0.0659], ["Se", 0.3561, 0.8593, 0.9952], ["Se", 0.3555, 0.8575, 0.1365], ["W", 0.8564, 0.5258, 0.0653], ["Se", 0.5234, 0.1914, 0.9963], ["Se", 0.5221, 0.1902, 0.1362], ["W", 0.0194, 0.8558, 0.0667], ["Se", 0.6886, 0.5242, 0.9955], ["Se", 0.6905, 0.5249, 0.1367], ["W", 0.0252, 0.3586, 0.0645], ["Se", 0.6895, 0.0249, 0.9953], ["Se", 0.6895, 0.0244, 0.1362], ["O", 0.9344, 0.9551, 0.5742], ["O", 0.583, 0.6297, 0.7442], ["O", 0.7048, 0.2806, 0.2484], ["Tm", 0.6046, 0.6111, 0.3664], ["O", 0.997, 0.4607, 0.8154], ["Tm", 0.7748, 0.7398, 0.6993], ["O", 0.6341, 0.7607, 0.634], ["Tm", 0.3012, 0.4005, 0.3003], ["Tm", 0.0916, 0.0851, 0.4035], ["O", 0.9751, 0.1948, 0.8403], ["O", 0.5293, 0.3899, 0.5362], ["Tm", 0.7303, 0.9427, 0.5863], ["O", 0.76, 0.5953, 0.3208], ["O", 0.7112, 0.3667, 0.8002], ["O", 0.4771, 0.6128, 0.2879], ["Tm", 0.1883, 0.541, 0.5474], ["Tm", 0.5945, 0.3837, 0.6242], ["Tm", 0.0398, 0.195, 0.5664], ["Tm", 0.1134, 0.573, 0.3738], ["Tm", 0.5026, 0.1686, 0.8296], ["O", 0.3028, 0.7608, 0.5054], ["O", 0.9906, 0.4639, 0.3041], ["Tm", 0.7783, 0.9469, 0.4319], ["Tm", 0.9377, 0.3019, 0.4622], ["O", 0.1185, 0.7665, 0.3966], ["Tm", 0.2961, 0.4362, 0.4422], ["O", 0.4436, 0.6574, 0.4056], ["O", 0.4775, 0.1403, 0.5989], ["Tm", 0.3536, 0.8798, 0.579], ["O", 0.0858, 0.0414, 0.8044], ["O", 0.3314, 0.676, 0.6187], ["O", 0.7646, 0.363, 0.6035], ["O", 0.7401, 0.5204, 0.6922], ["O", 0.1281, 0.3287, 0.4982], ["O", 0.4297, 0.4773, 0.6402], ["O", 0.1411, 0.7396, 0.7613], ["O", 0.1132, 0.6741, 0.5851], ["O", 0.7213, 0.6318, 0.4421], ["O", 0.0316, 0.845, 0.2985], ["O", 0.7401, 0.2806, 0.4809], ["O", 0.3048, 0.9906, 0.2463], ["O", 0.8368, 0.1173, 0.5228], ["Tm", 0.9061, 0.3099, 0.6569], ["O", 0.8178, 0.2596, 0.3728], ["Tm", 0.3919, 0.0785, 0.6909], ["O", 0.7304, 0.1034, 0.6397], ["O", 0.8779, 0.5251, 0.4053], ["O", 0.9753, 0.784, 0.6623], ["O", 0.8636, 0.2168, 0.7418], ["Tm", 0.8271, 0.2634, 0.8215], ["O", 0.0944, 0.5333, 0.4653], ["O", 0.1616, 0.4052, 0.3709], ["O", 0.3554, 0.0144, 0.7771], ["O", 0.3384, 0.1183, 0.8897], ["O", 0.0905, 0.1588, 0.3178], ["O", 0.01, 0.3695, 0.5803], ["Tm", 0.4821, 0.7774, 0.481], ["Tm", 0.1146, 0.961, 0.6136], ["Tm", 0.1193, 0.7452, 0.4873], ["Tm", 0.1824, 0.6822, 0.6747], ["Tm", 0.6849, 0.0165, 0.7257], ["O", 0.2883, 0.7132, 0.327], ["O", 0.3168, 0.68, 0.8538], ["Tm", 0.254, 0.8763, 0.3241], ["Tm", 0.8453, 0.7762, 0.5188], ["O", 0.2222, 0.1838, 0.5892], ["O", 0.7309, 0.6061, 0.5829], ["Tm", 0.5866, 0.4496, 0.7593], ["O", 0.8877, 0.7273, 0.7725], ["Tm", 0.1878, 0.4799, 0.8075], ["Tm", 0.7412, 0.4715, 0.4816], ["Tm", 0.5021, 0.8131, 0.3434], ["Tm", 0.9093, 0.7219, 0.3808], ["O", 0.4673, 0.291, 0.6978], ["Tm", 0.348, 0.8184, 0.7852], ["Tm", 0.7923, 0.4216, 0.3263], ["O", 0.1286, 0.3664, 0.2489], ["O", 0.1927, 0.072, 0.694], ["Tm", 0.4009, 0.2266, 0.3867], ["Tm", 0.4555, 0.6638, 0.6873], ["O", 0.5889, 0.9409, 0.4213], ["Tm", 0.9804, 0.2667, 0.3249], ["O", 0.3634, 0.255, 0.2751], ["Tm", 0.6699, 0.1679, 0.558], ["O", 0.5544, 0.9458, 0.5503], ["Tm", 0.1735, 0.0669, 0.2684], ["O", 0.8253, 0.9478, 0.7221], ["O", 0.3823, 0.5674, 0.5139], ["O", 0.0511, 0.2275, 0.6613], ["O", 0.9825, 0.5147, 0.6851], ["Tm", 0.9122, 0.557, 0.7627], ["Tm", 0.5364, 0.5871, 0.5681], ["O", 0.2494, 0.3993, 0.8801], ["O", 0.6282, 0.0781, 0.8088], ["Tm", 0.2672, 0.2879, 0.6734], ["Tm", 0.2424, 0.2229, 0.8387], ["Tm", 0.3603, 0.1781, 0.5247], ["Tm", 0.4957, 0.1583, 0.2706], ["O", 0.4434, 0.3127, 0.8164], ["O", 0.9454, 0.8932, 0.4411], ["O", 0.9175, 0.6368, 0.5174], ["O", 0.2635, 0.2201, 0.4519], ["O", 0.4798, 0.0007, 0.3305], ["O", 0.4702, 0.1563, 0.4552], ["O", 0.419, 0.4178, 0.3752], ["Tm", 0.0853, 0.89, 0.7521], ["Tm", 0.9046, 0.5888, 0.6129], ["O", 0.2076, 0.3182, 0.762], ["Tm", 0.0031, 0.1339, 0.7477], ["O", 0.2341, 0.048, 0.3544], ["O", 0.939, 0.1383, 0.4096], ["O", 0.4772, 0.8726, 0.7135], ["O", 0.2159, 0.9455, 0.5372], ["O", 0.283, 0.6184, 0.7404], ["O", 0.7057, 0.8288, 0.3575], ["O", 0.675, 0.8035, 0.5122], ["O", 0.5845, 0.2722, 0.3478], ["Tm", 0.6166, 0.1384, 0.4051], ["O", 0.2559, 0.894, 0.6547], ["H", 0.9655, 0.781, 0.2725], ["H", 0.5314, 0.6353, 0.2543], ["H", 0.7703, 0.3002, 0.2193], ["H", 0.1067, 0.4388, 0.2491], ["H", 0.2793, 0.032, 0.9064], ["H", 0.3363, 0.4673, 0.894], ["H", 0.9603, 0.1181, 0.8626], ["H", 0.3093, 0.6828, 0.8939]]}, "definitions": "The barrier for holes is the channel's valence edge less the insulator's, and that for electrons is the insulator's conduction edge less the channel's. By our own rule, the glass's valence edge passes over one filled level for every 20 anions, which in oxides usually puts it 0.2 to 0.7 eV under the highest, and with nitrogen can put it further. Its conduction edge passes over up to as many empty levels that are spread over fewer than ten atoms.", "run_times": ["r²SCAN and HSE06 on the channel in our DFT code, 2 runs (3 to 12 atoms): 24 to 45 s each on 16 vCPUs (AMD EPYC, Intel Xeon).", "melt, quench and vibrations of the glass with PET-MAD, 6 runs (100 atoms): 1,040 to 2,305 s each on 4 vCPUs (AMD EPYC, Intel Xeon).", "r²SCAN relaxation of the glass in our DFT code, 6 runs (100 atoms): 101 to 878 s each on 16 vCPUs (AMD EPYC, Intel Xeon).", "levels of the glass in our DFT code, once with HSE06 and twice with dielectric-dependent PBE0, 6 runs (100 atoms): 205 to 472 s each on 16 vCPUs (AMD EPYC, Intel Xeon).", "melt and quench of the film with PET-MAD, 16 runs (127 atoms): 1,389 to 2,762 s each on 4 vCPUs (AMD EPYC).", "relaxation of the sheet on the film with PET-MAD and D3, 16 runs (163 atoms): 374 to 580 s each on 4 vCPUs (AMD EPYC, Intel Xeon).", "r²SCAN+rVV10 relaxation of the stack in our DFT code, 16 runs (163 atoms): 100 to 180 s each on 16 vCPUs (AMD EPYC)."]}